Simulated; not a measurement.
{"formula": "Ag3AsO4", "space_group": "C2/c", "property": "lattice thermal conductivity", "of": {"temperature_K": 600}, "method": {"name": "the phonons' Boltzmann equation with three-phonon, four-phonon and isotope scattering, and wave-like tunnelling between branches, on forces from r²SCAN", "program": "The DFT code, phono3py 4.13 and FourPhonon 1.3, with our own scripts for the force constants", "known_error": "In our tests near 300 K, some in PBEsol, crystals that were too anharmonic for this method or had imaginary modes came out at 0.3 to 4 times the measured value."}, "notes": ["The crystal is taken as perfectly ordered, and any mixing of its elements on one kind of site, as in a solid solution, would usually lower the conductivity, and greatly if their masses differ widely.", "An element's sites are numbered in the order in which the structure lists them.", "Wavevectors q are in the reciprocal axes of the conventional cell.", "The remaining notes are on the crystal's structure and ground state.", "r²SCAN puts Cu's and Ag's filled d levels too high, so such a compound's gap is typically 0.8 to 1.5 eV too narrow, and can close."], "caution": "Some of these results are doubtful; see the notes after them.", "values": {"conductivity_W_per_m_K": null}, "structure": {"cell": {"a": 10.14, "b": 4.985, "c": 10.296, "beta": 115.47}, "sites": [["Ag", "4a", 0, 0, 0], ["Ag", "8f", 0.2348, 0.4473, 0.0924], ["As", "4e", 0, 0.5202, 0.25], ["O", "8f", 0.0897, 0.3252, 0.3973], ["O", "8f", 0.1214, 0.2841, 0.7195]], "relaxed_in": "r²SCAN", "starting_structure": "a guess, made by putting other elements into another crystal's structure, and relaxing or resizing it with learned potentials"}, "ground_state": {"method": "r²SCAN", "program": "dft", "energy_above_hull_meV_per_atom": 0, "magnetic_order": "none"}, "notes_on_the_results": {"notes": ["The conductivity isn't settled, since at 600 K the calculated widths of its phonons are on average 20.1% of their frequencies, counting none as over 100%, and we trust this perturbation theory only up to 8%. Without four-phonon scattering, whose calculated rates are unsure once they are so high, the mean width would be 10.9%. The fitted force constants give no imaginary phonon.", "The solution itself came to 0.68 W/(m K), as a mean over directions. That and the figures below may be far off, and count as no values. In our tests, crystals that were too anharmonic mostly came out at 0.4 to 0.9 times their measured conductivities, but CuI at 4 times. The force constants were fitted to the forces in 86 randomly displaced supercells, with Born charges found by perturbation theory with r²SCAN.", "By direction, the solution came to 0.54 W/(m K) along a, 0.64 along b and 0.77 along c, and its principal values are 0.53, 0.64 and 0.88. The lowest lies 9° from a.", "The heat capacity is 2.65 MJ/(m³ K). In displacements as large as classical thermal motion's, the cubic forces are 28% of the harmonic ones. The strongest bonds set that figure, which says little of a loosely held atom. Over all the modes, most of which carry little heat, the phonons' widths are on average 20.1% of their frequencies, and would be 10.9% without four-phonon scattering. Four-phonon collisions make 35% of the scattering of those that carry the heat.", "Half of the heat is carried by phonons below 61 cm⁻¹, and nine tenths below 363, in a spectrum that reaches 805 and whose widest gap runs from 466 to 739. Half is carried by free paths of over 0.41 nm, in modes that hold 4.2% of the heat capacity. Half is carried by phonons that are faster than 1.4 km/s, and half by those that live longer than 0.39 ps. These medians follow whichever modes still carry the heat, so more scattering can raise them.", "By frequency, in steps of 50 cm⁻¹ from zero, the shares of the heat are 45, 17, 13, 6, 4, 4, 1, 4 and 4%, with 3% above 450. By branch, counted from the lowest at each wavevector, the first 6 carry 19, 17, 7, 2, 1 and 1%, and the other 42 together 53%.", "These are the 8 modes with the largest shares of the heat on this mesh of 450 wavevectors, each with its number of equivalent wavevectors, its frequency, speed and lifetime, and their joint share: branch 2 at q = (0, 1/9, 1/5), ×4, 18 cm⁻¹, 1.8 km/s, 4.8 ps, 2.2%; branch 3 at q = (0, 0, 1/5), ×2, 32 cm⁻¹, 4.2 km/s, 1.6 ps, 2.2%; branch 1 at q = (1/5, 0, 0), ×2, 12 cm⁻¹, 1.8 km/s, 9.0 ps, 2.0%; branch 2 at q = (1/5, 1/9, 0), ×4, 16 cm⁻¹, 1.5 km/s, 5.9 ps, 1.8%; branch 2 at q = (0, 0, 1/5), ×2, 11 cm⁻¹, 1.6 km/s, 6.9 ps, 1.3%; branch 1 at q = (0, 0, 1/5), ×2, 10 cm⁻¹, 1.5 km/s, 7.4 ps, 1.2%; branch 2 at q = (1/5, 1/9, −1/5), ×4, 18 cm⁻¹, 1.6 km/s, 3.4 ps, 1.2%; branch 2 at q = (0, 1/9, 0), ×2, 14 cm⁻¹, 1.8 km/s, 4.2 ps, 1.2%. The modes nearest Γ also stand for the longer waves that the mesh misses, so their shares, and those of the lowest frequencies, depend on the mesh. The four-phonon rates are sampled at random, so the lifetime and share of a mode that is scattered mostly that way can be far off.", "It would be 23% higher without four-phonon scattering, the same with one isotope of each element, and the same by relaxation times. Tunnelling between modes gives 73% of it, or 0.50 W/(m K), which is left out of the shares of the heat above. Our own correction for the longest sound waves, which phono3py's mesh samples poorly, gives 3% of the conductivity. In grains of 100 nm, whose walls scatter every phonon, it is 0.68 W/(m K), or 100% as much. That includes 0.50 W/(m K) of tunnelling, which was calculated again with the walls' scattering added to the modes' widths. Of the heat in those grains, tunnelling aside, half is carried below 65 cm⁻¹ and nine tenths below 368, and the lowest three branches carry 41%. With tunnelling, the conductivity within such a grain is 0.53 W/(m K) along a, 0.63 along b and 0.76 along c. Tunnelling isn't calculated again for the mean values without four-phonon scattering and with one isotope of each element, but is held at 0.50 W/(m K).", "By the fitted force constants, the lowest optical mode at Γ is 38 cm⁻¹, moving the atoms mostly along a, with 97% of its kinetic energy on Ag (83% on Ag1 and 14% on Ag2); and the lowest mode of the waves that double the cell, at q = (0, 0, 1/2), is 24 cm⁻¹, with 68% of its kinetic energy on Ag (43% on Ag2 and 26% on Ag1), 16% on As and 15% on O. Under 40 cm⁻¹ the fit can be off by tens of cm⁻¹, and can hide a weak instability. A mode can be low because its atoms are heavy, so these shares needn't show which atom is held most loosely.", "At 600 K its phonons are strongly damped. Heat then also shifts their frequencies, which is left out, and can change the value by a third or more.", "A separate calculation of its harmonic spectrum, by frozen waves, found no imaginary mode at its own wavevectors."]}, "run_times": {"this_property": ["Drawing of randomly displaced supercells: 2 s on 4 vCPUs (AMD EPYC).", "r²SCAN single point, 90 runs: from 24 s (48 atoms, 3×3×3 k-mesh) to 2.5 min (80 atoms, 48 k-points) on 16 vCPUs (AMD EPYC), summing to 92 min.", "r²SCAN DFPT permittivity and Born charges with their ground state (16 atoms, 192 k-points, further k-points of its own for the field's response): 2.6 min on 16 vCPUs (AMD EPYC).", "phono3py and FourPhonon, phonon Boltzmann transport with three-phonon scattering and randomly sampled four-phonon processes, after a fit of force constants to given forces (16 atoms, 450 three-phonon q-points): 4.9 min on 16 vCPUs (Intel Xeon).", "Together these used 26 vCPU-hours."]}}